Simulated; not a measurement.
{"formula": "PbC4NH5S2", "space_group": "P-1", "property": "lattice thermal conductivity", "of": {"temperature_K": 600}, "method": {"name": "the phonons' Boltzmann equation with three-phonon, four-phonon and isotope scattering, and wave-like tunnelling between branches, on forces from r²SCAN+rVV10", "program": "The DFT code, phono3py 4.13 and FourPhonon 1.3, with our own scripts for the force constants", "known_error": "In our tests near 300 K, some in PBEsol, crystals that were too anharmonic for this method or had imaginary modes came out at 0.3 to 4 times the measured value."}, "notes": ["An element's sites are numbered in the order in which the structure lists them.", "Wavevectors q are in the reciprocal axes of the conventional cell.", "The vibrations are calculated without spin–orbit coupling, which can shift them with such heavy atoms.", "The remaining notes are on the crystal's structure and ground state.", "The gap in r²SCAN+rVV10 is typically 20 to 30% too narrow, by our tests.", "With spin–orbit coupling a gap in r²SCAN+rVV10 is usually too narrow, so it needn't be nearer the real one than the gap without."], "caution": "Some of these results are doubtful; see the notes after them.", "structure": {"cell": {"a": 6.915, "b": 7.061, "c": 7.811, "alpha": 85.82, "beta": 67.22, "gamma": 65.73}, "sites": [["N", "2i", 0.1385, 0.088, 0.2637], ["H", "2i", 0.0381, 0.0754, 0.2019], ["H", "2i", 0.1215, 0.762, 0.4783], ["H", "2i", 0.1539, 0.0914, 0.5254], ["H", "2i", 0.2969, 0.966, 0.2086], ["H", "2i", 0.4717, 0.1754, 0.4486], ["Pb", "2i", 0.196, 0.4488, 0.1598], ["C", "2i", 0.0331, 0.0912, 0.4669], ["C", "2i", 0.3994, 0.4055, 0.6557], ["C", "2i", 0.416, 0.5924, 0.6844], ["C", "2i", 0.4819, 0.32, 0.4722], ["S", "2i", 0.2827, 0.2668, 0.8328], ["S", "2i", 0.3189, 0.7238, 0.905]], "relaxed_in": "r²SCAN+rVV10", "starting_structure": "a measured one from the Crystallography Open Database"}, "values": {"conductivity_W_per_m_K": null}, "ground_state": {"method": "r²SCAN+rVV10", "program": "dft", "energy_above_hull_meV_per_atom": 156, "magnetic_order": "none"}, "notes_on_the_results": {"notes": ["The conductivity isn't settled, since the calculation gives its phonons a mean width of 21.1% of their frequencies, counting none as over 100%, which is too wide for the method, whose limit is 8%. That width may be the method's error, since the crystal has stiff bonds, with phonons up to 3475 cm⁻¹, and where such bonds swing, as in a molecular ion, this method can overstate four-phonon scattering. Without four-phonon scattering, whose calculated rates are unsure once they are so high, the mean width would be 4.3%. The fitted force constants give no imaginary phonon.", "The solution itself came to 1.87 W/(m K), as a mean over directions. That and the figures below may be far off, and count as no values. In our tests, crystals that were too anharmonic mostly came out at 0.4 to 0.9 times their measured conductivities, but CuI at 4 times. The force constants were fitted to the forces in 142 randomly displaced supercells, with Born charges found by perturbation theory with r²SCAN.", "By direction, the solution came to 2.41 W/(m K) along a, 1.42 along b and 1.89 along c, and its principal values are 1.20, 1.82 and 2.59. The lowest lies 37° from b.", "The heat capacity is 2.27 MJ/(m³ K). In displacements as large as classical thermal motion's, the cubic forces are 19% of the harmonic ones. The strongest bonds set that figure, which says little of a loosely held atom. Over all the modes, most of which carry little heat, the phonons' widths are on average 21.1% of their frequencies, and would be 4.3% without four-phonon scattering. Four-phonon collisions make 23% of the scattering of those that carry the heat.", "Half of the heat is carried by phonons below 24 cm⁻¹, and nine tenths below 81, in a spectrum that reaches 3475 and whose widest gap runs from 1615 to 2994. Half is carried by free paths of over 9.1 nm, in modes that hold 0.44% of the heat capacity. Half is carried by phonons that are faster than 1.7 km/s, and half by those that live longer than 4.8 ps. These medians follow whichever modes still carry the heat, so more scattering can raise them. Those figures are of the mean over directions. In the worst one, half of the heat is carried by modes that hold 0.20% of the heat capacity, and the carriers' velocities have a median component that way of 1.4 km/s, and their lifetimes a median of 5.8 ps. In the best, those are 0.28%, 1.4 km/s and 3.8 ps.", "By frequency, in steps of 20 cm⁻¹ from zero, the shares of the heat are 38, 41, 9, 1, 2, 1 and 2%, with 5% above 140. By branch, counted from the lowest at each wavevector, the first 6 carry 28, 35, 19, 6, 1 and 2%, and the other 72 together 10%.", "These are the 8 modes with the largest shares of the heat on this mesh of 245 wavevectors, each with its number of equivalent wavevectors, its frequency, speed and lifetime, and their joint share: branch 2 at q = (1/7, 0, 0), ×2, 16 cm⁻¹, 3.5 km/s, 9.2 ps, 6.0%; branch 3 at q = (0, 1/7, 0), ×2, 20 cm⁻¹, 2.9 km/s, 12 ps, 4.9%; branch 3 at q = (1/7, 1/7, 0), ×2, 28 cm⁻¹, 3.2 km/s, 6.2 ps, 3.4%; branch 2 at q = (0, 1/7, 0), ×2, 13 cm⁻¹, 2.3 km/s, 10 ps, 2.8%; branch 2 at q = (1/7, 1/7, 0), ×2, 17 cm⁻¹, 2.9 km/s, 5.8 ps, 2.6%; branch 2 at q = (0, 0, 1/5), ×2, 17 cm⁻¹, 1.8 km/s, 11 ps, 2.2%; branch 3 at q = (1/7, 1/7, 1/5), ×2, 27 cm⁻¹, 2.8 km/s, 4.9 ps, 2.1%; branch 2 at q = (0, 1/7, −1/5), ×2, 20 cm⁻¹, 1.7 km/s, 13 ps, 2.0%. The modes nearest Γ also stand for the longer waves that the mesh misses, so their shares, and those of the lowest frequencies, depend on the mesh. The four-phonon rates are sampled at random, so the lifetime and share of a mode that is scattered mostly that way can be far off.", "It would be 8% higher without four-phonon scattering, the same with one isotope of each element, and the same by relaxation times, which treat every collision as resisting the flow. Tunnelling between modes gives 82% of it, or 1.5 W/(m K), which is left out of the shares of the heat above. Our own correction for the longest sound waves, which phono3py's mesh samples poorly, gives 4% of the conductivity. In grains of 100 nm, whose walls scatter every phonon, it is 1.83 W/(m K), or 98% as much. That includes 1.5 W/(m K) of tunnelling, which was calculated again with the walls' scattering added to the modes' widths. Of the heat in those grains, tunnelling aside, half is carried below 27 cm⁻¹ and nine tenths below 92, and the lowest three branches carry 79%. With tunnelling, the conductivity within such a grain is 2.38 W/(m K) along a, 1.39 along b and 1.84 along c. Tunnelling isn't calculated again for the mean values without four-phonon scattering and with one isotope of each element, but is held at 1.5 W/(m K).", "By the fitted force constants, the lowest optical mode at Γ is 39 cm⁻¹, moving the atoms mostly along b, with 90% of its kinetic energy on Pb; and the lowest mode of the waves that double the cell, at q = (0, 0, 1/2), is 22 cm⁻¹, with 74% of its kinetic energy on Pb and 21% on S (11% on S2). Under 40 cm⁻¹ the fit can be off by tens of cm⁻¹, and can hide a weak instability. A mode can be low because its atoms are heavy, so these shares needn't show which atom is held most loosely.", "At 600 K its phonons are strongly damped. Heat then also shifts their frequencies, which is left out, and can change the value by a third or more. The widths and the four-phonon share may be too high, and the conductivity too low, since the crystal has stiff bonds, with phonons up to 3475 cm⁻¹, and where such bonds swing, as in a molecular ion, this method can overstate four-phonon scattering. Hydrogen's zero-point motion is large, and its effect on the force constants is left out. In our test, r²SCAN gave LiH 1.5 times its measured conductivity, and NaH 3 times a pressed pellet's.", "A separate calculation of its harmonic spectrum, by frozen waves, found no imaginary mode at its own wavevectors."]}, "run_times": {"this_property": ["Drawing of randomly displaced supercells: 4 s on 4 vCPUs (Intel Xeon).", "r²SCAN+rVV10 single point, 142 runs: from 4 s (78 atoms, 4 k-points) to 22 s (130 atoms, 2×2×2 k-mesh) on 16 vCPUs (AMD EPYC), summing to 22 min.", "r²SCAN+rVV10 single point, 4 runs (78 atoms, 2 k-points): 12 to 18 s each on 4 vCPUs (AMD EPYC), summing to 57 s.", "r²SCAN DFPT permittivity and Born charges with their ground state (26 atoms, 48 k-points, further k-points of its own for the field's response): 24 s on 16 vCPUs (AMD EPYC).", "phono3py and FourPhonon, phonon Boltzmann transport with three-phonon scattering and randomly sampled four-phonon processes, after a fit of force constants to given forces (26 atoms, 245 three-phonon q-points): 31 min on 16 vCPUs (AMD EPYC).", "Together these used 14 vCPU-hours."]}}